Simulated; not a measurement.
{"formula": "NaCaYCl6", "space_group": "P-31c", "property": "spin–orbit splittings at the band edges", "method": {"name": "r²SCAN with spin–orbit coupling", "program": "dft", "known_error": "In our tests on 11 semiconductors with no atom heavier than tellurium, r²SCAN's split-off energies were typically 5% under the measured ones (in Carrier and Wei, arXiv:cond-mat/0403409), while its gaps are usually too narrow, and its spin splittings have had only one test against measurement (Sakano et al., arXiv:1205.3005)."}, "notes": ["The bands, and so the gap, were made self-consistent with spin–orbit coupling, with no atom moved.", "The crystal has an inversion, which with time reversal keeps every level twofold, so no band's spins are split.", "The remaining notes are on the crystal's structure and ground state.", "The gap of a halide in r²SCAN+rVV10 is typically 25 to 35% too narrow, by our tests."], "structure": {"cell": {"a": 6.869, "c": 11.932}, "sites": [["Na", "2b", 0, 0, 0], ["Ca", "2c", "1/3", "2/3", 0.25], ["Y", "2d", "2/3", "1/3", 0.25], ["Cl", "12i", 0.0094, 0.3521, 0.6269]], "relaxed_in": "r²SCAN+rVV10", "starting_structure": "a calculated one from the Alexandria database"}, "values": {"r²SCAN_gap_without_the_coupling_eV": 5.37, "r²SCAN_gap_with_the_coupling_eV": 5.37, "valence_top_at": "Γ", "conduction_bottom_at": "M", "valence_spin_splitting_meV": 0, "valence_spin_splitting_coefficient_α_eV_Å": 0, "conduction_spin_splitting_meV": 0, "conduction_spin_splitting_coefficient_α_eV_Å": 0}, "ground_state": {"method": "r²SCAN+rVV10", "program": "dft", "energy_above_hull_meV_per_atom": 7, "magnetic_order": "none"}, "notes_on_the_results": {"notes": ["Without the coupling, neither edge is a threefold level that lies clear of the other bands, so no split-off energy is given."]}, "run_times": {"this_property": ["r²SCAN single point, 2 runs (18 atoms): 13 s (32 k-points) and 23 s (96 k-points) on 4 vCPUs (Intel Xeon).", "r²SCAN single point with band energies (18 atoms, 32 k-points, bands at 24 k-points): 13 s on 16 vCPUs (Intel Xeon).", "r²SCAN single point with band energies (18 atoms, 32 k-points, bands at 9 k-points): 7 s on 4 vCPUs (AMD EPYC).", "r²SCAN+SOC single point with band energies (18 atoms, 32 k-points, with a search for the band edges over many further k-points): 32 s on 16 vCPUs (Intel Xeon).", "Together these used 15 vCPU-minutes."]}}